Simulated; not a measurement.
{"formula": "BaBPO5", "space_group": "P3_221", "property": "Pockels effect", "method": {"name": "r²SCAN perturbation theory for χ⁽²⁾, the Raman tensors, the Born charges and the vibrations at Γ, in a clamped cell at 0 K and at low optical frequency", "program": "The DFT code, with our own scripts for combining those by Veithen, Gonze and Ghosez's formula", "known_error": "In our tests on ten bulk crystals with gaps over 1.5 eV in r²SCAN, a main entry was typically 16% from the measured one and 0.6 to 1.3 times it, but three or four times off against films of AlN and GaN, and other entries were rougher."}, "notes": ["r is in Voigt's notation, with x along a and z along c. Symmetry gives the entries that aren't listed, and all change sign in the inverted crystal.", "Each largest value is over all polarisations of the light and directions of the field. The field's sense, which isn't given, is the one that makes r positive, and its parts' signs follow that.", "A field E changes the refractive index n by −n³rE/2.", "A direction in square brackets is a lattice vector's.", "The remaining notes are on the crystal's structure and ground state.", "The gap in r²SCAN is typically 20 to 30% too narrow, by our tests."], "structure": {"cell": {"a": 7.136, "c": 6.996}, "sites": [["Ba", "3a", 0.3939, 0, "2/3"], ["B", "3a", 0.9069, 0, "2/3"], ["P", "3b", 0.3891, 0, "1/6"], ["O", "3b", 0.9596, 0, "1/6"], ["O", "6c", 0.1391, 0.3216, 0.9633], ["O", "6c", 0.1433, 0.5702, 0.7006]], "relaxed_in": "r²SCAN", "starting_structure": "a measured one from the Crystallography Open Database"}, "values": {"largest_r_pm_per_V": 0.47, "largest_n3r_pm_per_V": 2.17, "largest_n3r_over_the_permittivity_along_the_field_pm_per_V": 0.28, "of_the_largest_r": {"light_polarised": "along [1 −1 −1]", "field": "along [110]", "electrons_part_pm_per_V": 0.0, "ions_part_pm_per_V": 0.48, "clamped_permittivity_along_the_field": 7.8, "vibrations_that_give_most": [{"frequency_cm-1": 129, "part_pm_per_V": 0.22, "kinetic_energy": "46% on O and 41% on Ba"}, {"frequency_cm-1": 116, "part_pm_per_V": 0.18, "kinetic_energy": "63% on O and 31% on Ba"}]}, "r_pm_per_V": {"r11": 0.31, "r41": 0.28}, "electrons_parts_pm_per_V": {"r11": -0.01, "r41": 0.0}, "ions_parts_pm_per_V": {"r11": 0.31, "r41": 0.28}, "refractive_indices_for_light_polarised": {"across c": 1.653, "along c": 1.682}}, "ground_state": {"method": "r²SCAN", "program": "dft", "energy_above_hull_meV_per_atom": 0, "magnetic_order": "none"}, "notes_on_the_results": {"notes": ["The electrons' response keeps r²SCAN's own gap, which is about 6.4 eV on its k-mesh, though a mesh can miss the band edges. The cell is clamped, as above its acoustic resonances, so the part that a piezoelectric strain adds is left out.", "The product n³r is largest for about the same light and field as r.", "The ratio of n³r to the clamped permittivity along the field is largest for about the same light and field as r."]}, "run_times": {"this_property": ["r²SCAN DFPT Raman tensors and χ⁽²⁾ with their ground state (24 atoms, 3×3×3 k-mesh, further k-points of its own for the field's response): 47 s on 16 vCPUs (AMD EPYC).", "r²SCAN DFPT Γ-point phonons, permittivity and Born charges with their ground state (24 atoms, 48 k-points, further k-points of its own for the field's response): 55 s on 16 vCPUs (AMD EPYC).", "Together these used 27 vCPU-minutes."]}}